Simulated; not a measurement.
{"step": "SiCl2N(C(CH3)(NCH3))(CH3)* → SiClN(C(CH3)(NCH3))(CH3)* + Cl*", "face": "NiSi(010)", "about": "Part of a network of reactions for the thermal atomic layer deposition of NiSi on itself. The slab was cut from the crystal at rev-vdW-DF2's lattice (a = 5.156, b = 3.364, c = 5.600 Å), and is 6.7 Å thick, with its lowest 40% of atoms held and Ni and Si outermost. In rev-vdW-DF2 its surface energy is 16% above that of the lowest face that was tried, (111), at chemical potentials midway between those of the film's equilibria with its two neighbouring solids. In rev-vdW-DF2's tests of this slab with Cl, CO and an adatom, a finer k-mesh than the energies' moved an energy of adsorption by up to 0.01 eV (0.9%), a wider cell (where the site was the same) by 0.05 eV (3.9%), and more held layers by 0.03 eV (2.3%), where the percentages are of those energies' mean size. Large adsorbates in the wide cell also shift the top atoms sideways, by up to 0.5 Å, which those tests don't cover. ", "method": "Plane-wave PAW DFT in our DFT code. rev-vdW-DF2 made the structures and vibrations, from starts that learned potentials proposed, and r²SCAN+rVV10, optB88-vdW and RPBE are single points on those structures. optB88-vdW is close kin to rev-vdW-DF2, so their agreement shows little, and RPBE has no dispersion, so it binds large fragments too weakly. A star marks what is adsorbed. Each fragment is alone in its cell on a clean face, where a film that grows is crowded and rough. Energies are electronic, with no zero-point energy unless they say so. The slab is Ni40Si40, with its lowest 32 atoms held, in a cell of 1.16 nm² by 25 Å, with a dipole correction. Its k-mesh is 2×2 shifted for structures and 3×3 shifted for energies, which are extrapolated from a Gaussian smearing of 0.2 eV. Each energy had a search for lower electronic states. rev-vdW-DF2's also tested for a magnet, and the other methods have spin only where it found one. Wavenumbers are with the slab held still, so by the reduced mass the stretch of a bond to one of its atoms is too low, by up to about half where that atom is much the lighter. Reactants and products are each at their lowest found, and apart, from runs that aren't among those timed here. Atoms count as bonded within 1.22 times the sum of their covalent radii plus 0.1 Å, and hollows of different stacking aren't told apart.", "search": "The learned potential PET-MAD began 18 scans and 40 guesses with the bonds half made, and refined the lowest, which it also tried at 24 other places. Another learned potential climbed from 32 copies of the lowest tops. DFT tried 2 of the lowest paths, and a lower one may exist. Moves between sites and conformers are taken to be faster than the step. One calculator jumped between all these structures, which is the likely cause of any warning on its trajectory's energy.", "known_errors": ["Against 15 barriers of small molecules on Ru, Rh, Ir and NiAl, derived from measurements (three are those of functionals that match molecular beams, one of them RPBE), the mean absolute error was 0.41 eV (46% of the mean size) in rev-vdW-DF2, 0.50 (55%) in r²SCAN+rVV10, 0.35 (39%) in optB88-vdW and 0.16 (18%) in RPBE. On average rev-vdW-DF2 put the 7 from the gas 0.56 eV (77%) too low, the 5 splittings on the surface 0.29 eV (31%) too low and the 3 recombinations 0.28 eV (22%) too high. In rev-vdW-DF2, 29 differences between them of over 0.2 eV (0.87 on average) were 58% off, and 86% had the right sign. So rev-vdW-DF2 missed our pass mark (0.2 eV and 25%, with differences under 50% off and 85% right in sign). RPBE met it. Trends between faces are barely tested. No measured case had a halogen, a precursor or a large ligand, or was on Mo or a silicide.", "A random 162 steps were searched again on PET-MAD alone, about three times as hard and from another seed. In rev-vdW-DF2 its top was over 0.1 eV lower (about 14% of a typical barrier) in 24, and that much higher in 11. Only 10 of the lower ones were converged saddles that lead to the products, and those were at most 0.5 eV lower.", "As a test of the program alone, VASP made r²SCAN+rVV10 single points on the same structures for 1099 steps of smaller fragments without spin. Its barriers differed from our DFT code's by a mean 0.004 eV (0.6% of their mean size), and by at most 0.03."], "outcome": "The top is a saddle that was converged on DFT's forces, with a negative curvature along its mode. DFT relaxations from its two sides gave the structures before and after it. Those could stop at 0.05 eV/Å, so either may be a shelf and no true minimum.", "top_above_the_reactants_eV": {"rev-vdW-DF2": 0.11, "r²SCAN+rVV10": 0.11, "optB88-vdW": 0.13, "RPBE": 0.17, "range": "0.06 eV, 46% of their mean size (0.02 eV without RPBE)"}, "reaction_energy_eV": {"rev-vdW-DF2": -0.35, "r²SCAN+rVV10": -0.49, "optB88-vdW": -0.33, "RPBE": -0.45, "range": "0.16 eV, 40% of their mean size (0.16 eV without RPBE)", "signs": "agree"}, "rates": {"about": "By transition-state theory, at kT/h over the highest in free energy of the top and the two sides, with no tunnelling, diffusion or count of equivalent paths. Where two fragments meet, a constant is per site, and is to be multiplied by both coverages. The adsorbate's atoms vibrate harmonically on a rigid slab, with imaginary modes and those under 50 cm⁻¹ raised to that, which understates the entropy of what is loosely bound.", "°C": [200, 300, 400], "forward": {"rev-vdW-DF2_zero_point_change_to_the_top_eV": -0.02, "rev-vdW-DF2_prefactor_over_the_top_at_300_°C_per_s": "3.8e+12", "log10_rate_constant_per_s": {"rev-vdW-DF2": [11.7, 11.8, 12.0], "r²SCAN+rVV10": [11.6, 11.8, 12.0], "optB88-vdW": [11.4, 11.7, 11.8], "RPBE": [11.0, 11.3, 11.5], "range": [0.7, 0.5, 0.5], "range_without_RPBE": [0.3, 0.1, 0.2]}}, "backward": {"rev-vdW-DF2_zero_point_change_to_the_top_eV": 0.0, "rev-vdW-DF2_prefactor_over_the_top_at_300_°C_per_s": "1.0e+12", "log10_rate_constant_per_s": {"rev-vdW-DF2": [7.1, 8.0, 8.6], "r²SCAN+rVV10": [5.6, 6.7, 7.5], "optB88-vdW": [7.1, 8.0, 8.6], "RPBE": [5.5, 6.6, 7.4], "range": [1.6, 1.4, 1.2], "range_without_RPBE": [1.5, 1.3, 1.1]}}}, "in_rev-vdW-DF2": {"apart": {"SiCl2N(C(CH3)(NCH3))(CH3)*": "N to 1 Si; C to 1 Si; N to 1 Ni; Si to 2 Ni", "SiClN(C(CH3)(NCH3))(CH3)*": "N to 1 Si; C to 1 Si; Si to 1 Ni and 2 Si", "Cl*": "Cl to 1 Si"}, "along_the_path": {"before": {"eV_against_the_top_on_the_structures_mesh": -0.03, "parting_Si16–Cl17_Å": 2.35, "bonded": "N to 1 Si; C to 1 Si; N to 1 Ni; Si to 2 Ni; Cl to 1 Si"}, "top": {"eV_against_the_top_on_the_structures_mesh": 0.0, "parting_Si16–Cl17_Å": 2.77, "bonded": "N to 1 Si; C to 1 Si; N to 1 Ni; Si to 2 Ni; Cl to 1 Si"}, "after": {"eV_against_the_top_on_the_structures_mesh": -0.06, "parting_Si16–Cl17_Å": 3.55, "bonded": "N to 1 Si; C to 1 Si; N to 1 Ni; Si to 2 Ni and 1 Si; Cl to 1 Si"}}, "at_the_top": {"bonds_to_the_slab_Å": {"N5–Si(s)": [1.76], "C6–Si(s)": [1.98], "N11–Ni(s)": [2.19], "Si16–Ni(s)": [2.18, 2.58], "Cl17–Si(s)": [2.22]}, "own_bonds_Å": {"C1–N5": 1.47, "N5–C6": 1.45, "C6–C7": 1.52, "C6–N11": 1.55, "N11–C12": 1.47, "N11–Si16": 1.78, "Si16–Cl18": 2.1}, "bader_charge_e": -1.73, "bader_charges_e": {"C1": 0.32, "N5": -1.4, "C6": 0.04, "C7": 0.01, "N11": -1.35, "C12": 0.31, "Si16": 1.66, "Cl17": -0.7, "Cl18": -0.73}, "work_function_eV": {"clean": 5.01, "with_it": 4.5}, "d_band_centre_of_the_bonded_atoms_when_clean_eV": -1.77, "largest_move_of_a_slab_atom_Å": 0.18, "wavenumbers_cm-1": "42i 71 79 85 107 115 146 168 174 188 208 237 249 255 263 288 314 338 345 384 437 502 512 625 654 739 866 1009 1024 1052 1071 1086 1103 1127 1151 1194 1355 1385 1402 1417 1426 1431 1441 1442 1457 2909 2925 2930 2967 2992 2998 3000 3004 3041", "structure_Å": "C1 0.00 0.00 2.76; H2 -0.59 0.20 3.66; H3 0.73 -0.80 2.97; H4 0.57 0.91 2.51; N5 -0.86 -0.33 1.61; C6 -1.84 -1.39 1.76; C7 -1.47 -2.40 2.84; H8 -0.46 -2.80 2.65; H9 -1.48 -1.96 3.85; H10 -2.17 -3.24 2.84; N11 -3.24 -0.77 2.03; C12 -3.24 0.31 3.03; H13 -2.94 -0.07 4.03; H14 -4.25 0.74 3.11; H15 -2.55 1.11 2.72; Si16 -4.57 -1.94 1.90; Cl17 -6.57 -0.02 2.03; Cl18 -5.11 -2.48 3.86; Si(s) -0.35 0.31 0.05; Si(s) -2.29 -2.14 -0.02; Ni(s) -3.85 -0.40 -0.04; Ni(s) -4.50 -3.02 0.01; Si(s) -5.93 0.48 -0.04"}}, "run_times": ["a search for a fragment's poses with the learned potential PET-MAD (98 atoms): 585 s on 16 vCPUs (AMD EPYC).", "a search for a step's saddles with the learned potential PET-MAD (98 atoms): 697 s on 16 vCPUs (Intel Xeon).", "rev-vdW-DF2 search for a saddle and its ends in our DFT code, with the learned potential PET-MAD choosing the steps (98 atoms): 519 s on 16 vCPUs (Intel Xeon).", "rev-vdW-DF2 relaxation of a slab in our DFT code (80 atoms): 40 s on 16 vCPUs (Intel Xeon).", "rev-vdW-DF2 single point on a slab in our DFT code, with a search for lower electronic states, 3 runs (80 to 98 atoms): 38 to 545 s each on 16 vCPUs (AMD EPYC, Intel Xeon).", "r²SCAN+rVV10 single point on a slab in our DFT code, with a search for lower electronic states, 2 runs (80 to 98 atoms): 214 to 477 s each on 16 vCPUs (AMD EPYC, Intel Xeon).", "optB88-vdW single point on a slab in our DFT code, with a search for lower electronic states, 2 runs (80 to 98 atoms): 35 to 92 s each on 16 vCPUs (AMD EPYC, Intel Xeon).", "RPBE single point on a slab in our DFT code, with a search for lower electronic states, 2 runs (80 to 98 atoms): 28 to 71 s each on 16 vCPUs (AMD EPYC, Intel Xeon).", "searches for saddles and their ends with a learned potential, and not DFT (98 atoms): 20 s on one shared H100.", "rev-vdW-DF2 force constants of an adsorbate by finite differences in our DFT code, 3 runs (98 atoms): 506 to 1,634 s each on 16 vCPUs (AMD EPYC, Intel Xeon)."]}